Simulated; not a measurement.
{"formula": "AgTa2F12", "space_group": "P-1", "property": "shifts of the vibrations at Γ with pressure", "method": {"name": "harmonic modes at Γ, from force constants by displacements in r²SCAN+rVV10, in cells with 2% less and more volume, with the shape and atoms relaxed, in the same magnetic order", "program": "The DFT code, with our own scripts for the modes and their slopes", "known_error": "We haven't tested a magnet's slopes against measurement, but in 14 insulators without moments, half of 62 measured slopes, all under 10 cm⁻¹ per GPa, were met within 0.4."}, "notes": ["A Grüneisen parameter is −d ln ν/d ln V, and a slope is that times the frequency over the bulk modulus, both at zero pressure and 0 K.", "In our tests, two codes' Grüneisen parameters differed by up to 0.15 for lines above 170 cm⁻¹, and mostly by up to 0.4 for those from 90 to 150, and none under 90 was compared. For a line near 90 cm⁻¹ that pressure softens fast, they were −5.9 and −4.4.", "Polar modes are taken at their transverse frequencies.", "The cell's angles change too, so the axes' changes needn't add up to the volume's.", "The values leave out spin–orbit coupling.", "The remaining notes are on the crystal's structure and ground state.", "Without a U, the gap in r²SCAN+rVV10 of a compound with moments on an open d shell can be several times too narrow.", "r²SCAN+rVV10 can choose the wrong magnetic order, or give one to a crystal that really has none."], "caution": "Some of these results are doubtful; see the notes after them.", "structure": {"cell": {"a": 4.975, "b": 5.417, "c": 8.782, "alpha": 76.56, "beta": 88.6, "gamma": 65.64}, "sites": [["Ag", "1a", 0, 0, 0], ["Ta", "2i", 0.2335, 0.5262, 0.7218], ["F", "2i", 0.1669, 0.2461, 0.2743], ["F", "2i", 0.1995, 0.2797, 0.9253], ["F", "2i", 0.1799, 0.2804, 0.6237], ["F", "2i", 0.2893, 0.7417, 0.8663], ["F", "2i", 0.2972, 0.7504, 0.545], ["F", "2i", 0.3525, 0.6907, 0.2242]], "relaxed_in": "r²SCAN+rVV10", "starting_structure": "a measured one from the Crystallography Open Database"}, "values": {"highest_mode_slope_cm-1_per_GPa": 2.1, "highest_mode_gruneisen_parameter": 0.06, "least_gruneisen_parameter_of_modes_from_50_cm-1": -0.1, "modes": [{"frequency_cm-1": 50, "symmetry": "Ag", "allowed_in": "Raman", "gruneisen_parameter": 1.5, "slope_cm-1_per_GPa": 3.6, "kinetic_energy_and_motion": "Ta 53%, F 47%; shifts TaF₆ groups"}, {"frequency_cm-1": 58, "symmetry": "Ag", "allowed_in": "Raman", "gruneisen_parameter": 2.3, "slope_cm-1_per_GPa": 6.3, "kinetic_energy_and_motion": "Ta 59%, F 41%; shifts TaF₆ groups"}, {"frequency_cm-1": 72, "symmetry": "Ag", "allowed_in": "Raman", "gruneisen_parameter": 2.7, "slope_cm-1_per_GPa": 9.2, "kinetic_energy_and_motion": "Ta 60%, F 40%; shifts TaF₆ groups"}, {"frequency_cm-1": 74, "symmetry": "Au", "allowed_in": "infrared", "gruneisen_parameter": 2.2, "slope_cm-1_per_GPa": 7.7, "kinetic_energy_and_motion": "F 78%, Ag 20%; turns TaF₆ groups"}, {"frequency_cm-1": 80, "symmetry": "Au", "allowed_in": "infrared", "gruneisen_parameter": 1.8, "slope_cm-1_per_GPa": 6.9, "kinetic_energy_and_motion": "F 81%, Ag 17%; turns TaF₆ groups"}, {"frequency_cm-1": 99, "symmetry": "Ag", "allowed_in": "Raman", "gruneisen_parameter": 1.8, "slope_cm-1_per_GPa": 8.7, "kinetic_energy_and_motion": "F 92%; turns TaF₆ groups"}, {"frequency_cm-1": 104, "symmetry": "Au", "allowed_in": "infrared", "gruneisen_parameter": 2.3, "slope_cm-1_per_GPa": 11.5, "kinetic_energy_and_motion": "F 87%; turns TaF₆ groups"}, {"frequency_cm-1": 106, "symmetry": "Au", "allowed_in": "infrared", "gruneisen_parameter": 0.0, "slope_cm-1_per_GPa": -0.1, "kinetic_energy_and_motion": "F 51%, Ag 45%"}, {"frequency_cm-1": 110, "symmetry": "Ag", "allowed_in": "Raman", "gruneisen_parameter": 1.3, "slope_cm-1_per_GPa": 7.1, "kinetic_energy_and_motion": "F 99%; turns TaF₆ groups"}, {"frequency_cm-1": 131, "symmetry": "Ag", "allowed_in": "Raman", "gruneisen_parameter": 1.3, "slope_cm-1_per_GPa": 7.9, "kinetic_energy_and_motion": "F 92%; bends TaF₆ groups"}, {"frequency_cm-1": 133, "symmetry": "Au", "allowed_in": "infrared", "gruneisen_parameter": 1.1, "slope_cm-1_per_GPa": 6.9, "kinetic_energy_and_motion": "F 57%, Ag 35%"}, {"frequency_cm-1": 144, "symmetry": "Au", "allowed_in": "infrared", "gruneisen_parameter": 0.2, "slope_cm-1_per_GPa": 1.7, "kinetic_energy_and_motion": "F 88%; bends TaF₆ groups"}, {"frequency_cm-1": 151, "symmetry": "Ag", "allowed_in": "Raman", "gruneisen_parameter": 1.1, "slope_cm-1_per_GPa": 8.2, "kinetic_energy_and_motion": "F 86%"}, {"frequency_cm-1": 158, "symmetry": "Ag", "allowed_in": "Raman", "gruneisen_parameter": 0.4, "slope_cm-1_per_GPa": 2.9, "kinetic_energy_and_motion": "F 93%; bends TaF₆ groups"}, {"frequency_cm-1": 160, "symmetry": "Au", "allowed_in": "infrared", "gruneisen_parameter": 0.3, "slope_cm-1_per_GPa": 2.3, "kinetic_energy_and_motion": "F 71%, Ag 16%; bends TaF₆ groups"}, {"frequency_cm-1": 169, "symmetry": "Au", "allowed_in": "infrared", "gruneisen_parameter": 0.3, "slope_cm-1_per_GPa": 2.5, "kinetic_energy_and_motion": "F 66%, Ag 21%; bends TaF₆ groups"}, {"frequency_cm-1": 184, "symmetry": "Ag", "allowed_in": "Raman", "gruneisen_parameter": 0.67, "slope_cm-1_per_GPa": 5.9, "kinetic_energy_and_motion": "F 92%; bends TaF₆ groups"}, {"frequency_cm-1": 188, "symmetry": "Au", "allowed_in": "infrared", "gruneisen_parameter": -0.1, "slope_cm-1_per_GPa": -0.9, "kinetic_energy_and_motion": "F 75%, Ta 24%; bends TaF₆ groups"}, {"frequency_cm-1": 198, "symmetry": "Au", "allowed_in": "infrared", "gruneisen_parameter": 0.1, "slope_cm-1_per_GPa": 0.9, "kinetic_energy_and_motion": "F 67%, Ta 26%; bends TaF₆ groups"}, {"frequency_cm-1": 201, "symmetry": "Ag", "allowed_in": "Raman", "gruneisen_parameter": 0.66, "slope_cm-1_per_GPa": 6.4, "kinetic_energy_and_motion": "F 88%; bends TaF₆ groups"}, {"frequency_cm-1": 227, "symmetry": "Au", "allowed_in": "infrared", "gruneisen_parameter": 0.29, "slope_cm-1_per_GPa": 3.2, "kinetic_energy_and_motion": "F 80%, Ag 16%; bends TaF₆ groups"}, {"frequency_cm-1": 240, "symmetry": "Ag", "allowed_in": "Raman", "gruneisen_parameter": 0.46, "slope_cm-1_per_GPa": 5.3, "kinetic_energy_and_motion": "F 91%; bends TaF₆ groups"}, {"frequency_cm-1": 246, "symmetry": "Au", "allowed_in": "infrared", "gruneisen_parameter": 0.55, "slope_cm-1_per_GPa": 6.4, "kinetic_energy_and_motion": "F 79%, Ag 18%; bends TaF₆ groups"}, {"frequency_cm-1": 247, "symmetry": "Ag", "allowed_in": "Raman", "gruneisen_parameter": 0.4, "slope_cm-1_per_GPa": 4.8, "kinetic_energy_and_motion": "F 89%; bends TaF₆ groups"}, {"frequency_cm-1": 272, "symmetry": "Au", "allowed_in": "infrared", "gruneisen_parameter": 0.54, "slope_cm-1_per_GPa": 7.1, "kinetic_energy_and_motion": "F 97%; bends TaF₆ groups"}, {"frequency_cm-1": 282, "symmetry": "Ag", "allowed_in": "Raman", "gruneisen_parameter": 0.58, "slope_cm-1_per_GPa": 7.8, "kinetic_energy_and_motion": "F 100%; bends TaF₆ groups"}, {"frequency_cm-1": 300, "symmetry": "Ag", "allowed_in": "Raman", "gruneisen_parameter": 0.41, "slope_cm-1_per_GPa": 5.8, "kinetic_energy_and_motion": "F 96%; bends TaF₆ groups"}, {"frequency_cm-1": 322, "symmetry": "Au", "allowed_in": "infrared", "gruneisen_parameter": 0.33, "slope_cm-1_per_GPa": 5.1, "kinetic_energy_and_motion": "F 83%; bends TaF₆ groups"}, {"frequency_cm-1": 323, "symmetry": "Ag", "allowed_in": "Raman", "gruneisen_parameter": 0.64, "slope_cm-1_per_GPa": 9.8, "kinetic_energy_and_motion": "F 96%; bends TaF₆ groups"}, {"frequency_cm-1": 350, "symmetry": "Au", "allowed_in": "infrared", "gruneisen_parameter": 0.7, "slope_cm-1_per_GPa": 11.7, "kinetic_energy_and_motion": "F 85%; bends TaF₆ groups"}, {"frequency_cm-1": 396, "symmetry": "Ag", "allowed_in": "Raman", "gruneisen_parameter": 0.03, "slope_cm-1_per_GPa": 0.6, "kinetic_energy_and_motion": "F 97%; stretches Ta–F antisymmetrically"}, {"frequency_cm-1": 463, "symmetry": "Au", "allowed_in": "infrared", "gruneisen_parameter": 0.19, "slope_cm-1_per_GPa": 4.3, "kinetic_energy_and_motion": "F 95%; stretches Ta–F antisymmetrically"}, {"frequency_cm-1": 505, "symmetry": "Au", "allowed_in": "infrared", "gruneisen_parameter": 0.22, "slope_cm-1_per_GPa": 5.3, "kinetic_energy_and_motion": "F 94%; stretches Ta–F antisymmetrically"}, {"frequency_cm-1": 524, "symmetry": "Ag", "allowed_in": "Raman", "gruneisen_parameter": 0.18, "slope_cm-1_per_GPa": 4.5, "kinetic_energy_and_motion": "F 95%; stretches Ta–F antisymmetrically"}, {"frequency_cm-1": 581, "symmetry": "Au", "allowed_in": "infrared", "gruneisen_parameter": 0.13, "slope_cm-1_per_GPa": 3.6, "kinetic_energy_and_motion": "F 88%; stretches Ta–F antisymmetrically"}, {"frequency_cm-1": 612, "symmetry": "Ag", "allowed_in": "Raman", "gruneisen_parameter": 0.12, "slope_cm-1_per_GPa": 3.6, "kinetic_energy_and_motion": "F 88%; stretches Ta–F antisymmetrically"}, {"frequency_cm-1": 656, "symmetry": "Au", "allowed_in": "infrared", "gruneisen_parameter": 0.09, "slope_cm-1_per_GPa": 2.8, "kinetic_energy_and_motion": "F 93%; stretches Ta–F antisymmetrically"}, {"frequency_cm-1": 663, "symmetry": "Ag", "allowed_in": "Raman", "gruneisen_parameter": 0.08, "slope_cm-1_per_GPa": 2.4, "kinetic_energy_and_motion": "F 91%; stretches Ta–F antisymmetrically"}, {"frequency_cm-1": 674, "symmetry": "Ag", "allowed_in": "Raman", "gruneisen_parameter": 0.06, "slope_cm-1_per_GPa": 2.0, "kinetic_energy_and_motion": "F 92%; stretches Ta–F antisymmetrically"}, {"frequency_cm-1": 676, "symmetry": "Au", "allowed_in": "infrared", "gruneisen_parameter": 0.09, "slope_cm-1_per_GPa": 2.9, "kinetic_energy_and_motion": "F 91%; stretches Ta–F antisymmetrically"}, {"frequency_cm-1": 724, "symmetry": "Au", "allowed_in": "infrared", "gruneisen_parameter": 0.08, "slope_cm-1_per_GPa": 2.8, "kinetic_energy_and_motion": "F 98%; stretches Ta–F"}, {"frequency_cm-1": 730, "symmetry": "Ag", "allowed_in": "Raman", "gruneisen_parameter": 0.06, "slope_cm-1_per_GPa": 2.1, "kinetic_energy_and_motion": "F 95%; stretches Ta–F"}], "bulk_modulus_GPa": 21, "percent_change_of_axes_for_1_percent_of_volume": {"a": 0.47, "b": 0.31, "c": 0.28}}, "ground_state": {"method": "r²SCAN+rVV10", "program": "dft", "energy_above_hull_meV_per_atom": 0, "magnetic_order": "ferromagnetic", "kind_of_order_is_decided_in_this_method": false}, "notes_on_the_results": {"notes": ["Those differ slightly, which adds to the error of any difference between the runs, and can by itself fail a check.", "A separate calculation of its harmonic spectrum, by frozen waves, found no imaginary mode at its own wavevectors.", "The remaining notes are on the crystal's structure and ground state.", "Its volume ends 6% smaller than in the measured structure from which it began. The calculation leaves out thermal and zero-point expansion.", "The magnetic order is undecided, since the lowest states are too close to rank with confidence."]}, "run_times": {"this_property": ["r²SCAN+rVV10 relaxation in a fixed cell, 11 runs (15 atoms, 216 k-points, spin-polarised): from 22 s (1 step) to 56 s (6 steps) on 16 vCPUs (AMD EPYC), summing to 7.8 min.", "r²SCAN+rVV10 finite-difference Γ-point phonons with their ground state (15 atoms, 120 k-points, spin-polarised): 27 min on 16 vCPUs (AMD EPYC).", "r²SCAN+rVV10 finite-difference Γ-point phonons with their ground state, 3 runs (15 atoms, 450 k-points, spin-polarised): 22 to 27 min each on 16 vCPUs (AMD EPYC), summing to 73 min.", "Together these used 29 vCPU-hours."]}}